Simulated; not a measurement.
{"material": "amorphous Sr₀.₉Hf₀.₁O₁.₁ on monolayer WS₂", "family": "amorphous insulators on monolayer channels", "design": {"channel": "WS2", "host": "Sr", "guest": "Hf", "share": 0.1, "nitrogen": 0}, "what": "one periodic stack of amorphous Sr₀.₉Hf₀.₁O₁.₁ and monolayer WS₂, with two interfaces", "formula": "Hf5Sr47W12H8O61S24", "method": "A stack is periodic, with one perfect trigonal prismatic sheet of 12 formula units between the two faces of a film of the insulator. The film was melted and quenched alone by the learned potential PET-MAD, with every mass set to 25 u, and four hydrogens on each face, which extra anions balance (two H₂O in an oxide). Restraints kept it within 21 Å, the anions apart, and each hydrogen on an anion near its face. That potential, with D3's dispersion, laid the sheet on the film and set the stack's height. Then r²SCAN+rVV10 relaxed its atoms for up to about eight steps at Γ, and r²SCAN at one other k-point lined up the sheet and the film's middle by the potentials at their atoms. The insulator's edges are medians over 6 cells of the glass alone, which PET-MAD quenched and r²SCAN relaxed. They are from PBE0 with 1/ε∞ of exact exchange, in one snapshot of PET-MAD's zero-point and 300 K vibrations. The sheet is cut from the 2H crystal, as r²SCAN+rVV10 relaxes that. Its edges are the free sheet's in HSE06, each moved as spin–orbit coupling moves r²SCAN's. The code is our DFT code, but for the crystal, the spin–orbit shifts and the glass's ε∞, which are VASP's.", "check_against_measurements": {"summary": "This method failed its check, against 20 barriers for holes by photoemission on MoS₂ and WS₂ of one or more layers. A change of insulator was 1.31 eV off (root mean square), where 0.5 was allowed and predicting no change gives 1.28. The values were 1.0 eV off, and the worst, one each of TiO₂ and ZnO, 2.5 eV. Three changes of channel on silica were 0.95 eV off, against 0.57. Six conduction edges by internal photoemission were from 0.4 eV too low to 1.4 eV too high. These figures are from before hydrogen was tethered to the anions in the melt. The channel's gap, which the barrier for electrons subtracts, is unchecked, as are the density, the permittivity and the bonds.", "properties": {}}, "caveats": ["The barriers rest on the dipoles of the film's faces, which the potential and the assumed amount of hydrogen set, and the standard errors leave that out. The potential feels no long-range field, and nothing keeps a film unpolarised. So a stack's barriers are for the film's middle, between faces whose own can differ by 2 eV. An insulator that is grown on a sheet may meet it quite differently, and its screening of the sheet's gap isn't included.", "A stack has a gap if r²SCAN gives it over 0.3 eV at its one k-point. The others are averaged in, and the mean is unsound if they are the majority.", "By our own rule, a cell is partly crystallised if its cations' strongest Bragg peak is over half a perfect crystal's. Glassy ones have 0.15 to 0.4 of it, and some lie between.", "The hybrid's gaps of these glasses can miss those of real films by about 2 eV either way. Silica's is 9.9 eV against a measured 8.9 (Afanas'ev and Stesmans, 2000).", "The quick quench leaves defects in some films, such as molecules of water, or silicon with under four anions."], "this_stack": {"electron_barrier_ev": 2.654, "hole_barrier_ev": -0.395, "r2scan_gap_at_one_k_point_ev": 0.431}, "mean_of_all_stacks": {"electron_barrier_ev": null, "hole_barrier_ev": null, "percent_with_a_gap": 25.0}, "partly_crystallised": false, "strongest_bragg_peak_of_the_cations": 0.425, "closest_pair_across_without_hydrogen": {"atoms": "S–O", "angstrom": 2.94}, "hydrogens_on_no_anion": 0, "oxygens_with_two_or_more_hydrogens": 0, "quench_ps": 13.8, "structure_from_learned_potential": {"lattice_angstrom": [[10.97, 0.0, 0.0], [-5.485, 9.5, 0.0], [0.0, 0.0, 27.134]], "sites_fractional": [["W", 0.1773, 0.6577, 0.0546], ["S", 0.8409, 0.3215, 0.9981], ["S", 0.8452, 0.3251, 0.1138], ["W", 0.3444, 0.9888, 0.0567], ["S", 0.0093, 0.6557, 0.9974], ["S", 0.0113, 0.6566, 0.1126], ["W", 0.1757, 0.1564, 0.056], ["S", 0.8438, 0.8228, 0.998], ["S", 0.8438, 0.8227, 0.1123], ["W", 0.3439, 0.4905, 0.0554], ["S", 0.0094, 0.1549, 0.9977], ["S", 0.0097, 0.1577, 0.1134], ["W", 0.51, 0.8227, 0.0563], ["S", 0.1768, 0.4896, 0.9973], ["S", 0.1741, 0.4892, 0.1107], ["W", 0.5115, 0.3239, 0.0571], ["S", 0.1794, 0.9904, 0.9985], ["S", 0.1773, 0.9901, 0.1127], ["W", 0.6764, 0.6551, 0.0555], ["S", 0.3448, 0.3226, 0.9997], ["S", 0.3426, 0.3243, 0.1138], ["W", 0.8443, 0.9903, 0.0559], ["S", 0.5105, 0.6572, 0.9979], ["S", 0.51, 0.6557, 0.1133], ["W", 0.6784, 0.1571, 0.0574], ["S", 0.3455, 0.825, 0.9981], ["S", 0.3423, 0.821, 0.1137], ["W", 0.8425, 0.4894, 0.0557], ["S", 0.5121, 0.1559, 0.0008], ["S", 0.5106, 0.1566, 0.1147], ["W", 0.0107, 0.8228, 0.055], ["S", 0.6752, 0.4879, 0.9983], ["S", 0.6779, 0.491, 0.114], ["W", 0.0081, 0.3214, 0.0548], ["S", 0.6766, 0.9911, 0.9997], ["S", 0.6779, 0.9891, 0.1143], ["Hf", 0.3673, 0.7088, 0.6944], ["Sr", 0.5, 0.6542, 0.2594], ["O", 0.0213, 0.3275, 0.4224], ["Sr", 0.8636, 0.005, 0.7097], ["O", 0.7915, 0.127, 0.55], ["O", 0.283, 0.5518, 0.2143], ["O", 0.3365, 0.7043, 0.3118], ["O", 0.7515, 0.8861, 0.7906], ["O", 0.0271, 0.2046, 0.7563], ["O", 0.6413, 0.891, 0.3151], ["O", 0.3272, 0.2393, 0.8094], ["Sr", 0.8717, 0.8015, 0.8499], ["O", 0.0063, 0.5455, 0.3365], ["Sr", 0.2839, 0.0008, 0.8697], ["Sr", 0.6165, 0.9534, 0.6168], ["O", 0.4796, 0.5769, 0.3532], ["O", 0.7336, 0.2173, 0.3537], ["O", 0.9989, 0.0163, 0.4706], ["O", 0.7189, 0.1395, 0.6906], ["Sr", 0.528, 0.1686, 0.4037], ["Sr", 0.5938, 0.3478, 0.8177], ["Sr", 0.8127, 0.6724, 0.3073], ["O", 0.5774, 0.7725, 0.6816], ["O", 0.0463, 0.0585, 0.2406], ["O", 0.7441, 0.2148, 0.8107], ["O", 0.4308, 0.9178, 0.3834], ["Sr", 0.0201, 0.8451, 0.2086], ["O", 0.3693, 0.9735, 0.7904], ["O", 0.1153, 0.8052, 0.5716], ["Sr", 0.7772, 0.3581, 0.2811], ["Sr", 0.4848, 0.7503, 0.8647], ["Sr", 0.3364, 0.0062, 0.61], ["Sr", 0.5964, 0.3079, 0.67], ["O", 0.6731, 0.4577, 0.3515], ["Sr", 0.4578, 0.9887, 0.2898], ["Sr", 0.4386, 0.8613, 0.4717], ["O", 0.0709, 0.8218, 0.797], ["Sr", 0.2453, 0.2799, 0.6485], ["Sr", 0.8018, 0.0787, 0.3925], ["O", 0.8091, 0.5527, 0.8708], ["O", 0.6438, 0.8076, 0.4234], ["Sr", 0.2178, 0.0584, 0.753], ["Sr", 0.134, 0.5168, 0.4789], ["O", 0.4763, 0.5468, 0.8387], ["Sr", 0.1656, 0.7651, 0.3705], ["Sr", 0.8506, 0.4279, 0.4034], ["O", 0.4325, 0.0732, 0.5016], ["Sr", 0.3122, 0.3349, 0.8855], ["O", 0.3704, 0.8021, 0.6303], ["O", 0.0708, 0.0248, 0.8845], ["Sr", 0.9963, 0.9264, 0.6042], ["Sr", 0.8979, 0.3301, 0.7472], ["Sr", 0.1239, 0.6275, 0.2542], ["Sr", 0.5963, 0.6548, 0.7607], ["O", 0.5858, 0.1709, 0.5914], ["Hf", 0.4904, 0.7705, 0.3649], ["O", 0.6775, 0.489, 0.7391], ["Sr", 0.9088, 0.1279, 0.8417], ["O", 0.3421, 0.1463, 0.6782], ["Sr", 0.362, 0.5749, 0.5791], ["O", 0.4223, 0.3236, 0.4174], ["O", 0.0826, 0.4618, 0.5672], ["Sr", 0.0577, 0.2186, 0.5391], ["O", 0.4716, 0.233, 0.8968], ["O", 0.066, 0.5474, 0.7872], ["Hf", 0.6496, 0.1756, 0.5194], ["O", 0.8004, 0.7463, 0.554], ["Sr", 0.6922, 0.6401, 0.6348], ["Sr", 0.232, 0.4157, 0.785], ["O", 0.2075, 0.875, 0.265], ["Sr", 0.7481, 0.9095, 0.5076], ["O", 0.9895, 0.3214, 0.2532], ["Sr", 0.4804, 0.554, 0.4455], ["O", 0.8962, 0.6046, 0.24], ["O", 0.2682, 0.5107, 0.6783], ["Sr", 0.4363, 0.3061, 0.5322], ["O", 0.6636, 0.0743, 0.4602], ["O", 0.2544, 0.7473, 0.8631], ["Sr", 0.5919, 0.0074, 0.7658], ["Sr", 0.1752, 0.466, 0.3503], ["O", 0.2892, 0.4105, 0.5034], ["Sr", 0.1677, 0.0418, 0.3108], ["O", 0.0246, 0.6843, 0.457], ["Sr", 0.8893, 0.5907, 0.5388], ["O", 0.4774, 0.4391, 0.6075], ["O", 0.7167, 0.3684, 0.4955], ["O", 0.3215, 0.6433, 0.4203], ["O", 0.7355, 0.9021, 0.8934], ["Hf", 0.4578, 0.3729, 0.3372], ["Sr", 0.1689, 0.9444, 0.501], ["Sr", 0.8764, 0.7898, 0.43], ["O", 0.228, 0.2821, 0.3347], ["O", 0.9893, 0.1392, 0.6283], ["Sr", 0.1066, 0.6386, 0.6268], ["O", 0.6541, 0.1256, 0.2308], ["O", 0.8513, 0.5004, 0.6408], ["O", 0.9032, 0.8214, 0.6807], ["Sr", 0.1741, 0.2264, 0.4251], ["O", 0.7508, 0.7798, 0.2311], ["Sr", 0.0308, 0.5175, 0.875], ["O", 0.2172, 0.1259, 0.5649], ["Sr", 0.8185, 0.0329, 0.2481], ["Sr", 0.218, 0.3041, 0.2371], ["Hf", 0.2192, 0.7588, 0.7893], ["O", 0.4636, 0.4243, 0.2659], ["O", 0.9972, 0.8554, 0.3597], ["O", 0.4218, 0.1718, 0.3259], ["Sr", 0.8753, 0.2845, 0.6199], ["O", 0.1103, 0.3557, 0.8638], ["O", 0.2, 0.7434, 0.711], ["Sr", 0.9275, 0.6552, 0.7269], ["O", 0.398, 0.7248, 0.7702], ["O", 0.5192, 0.789, 0.5403], ["H", 0.7413, 0.7058, 0.2094], ["H", 0.9829, 0.3359, 0.2184], ["H", 0.2886, 0.5589, 0.1791], ["H", 0.6289, 0.1381, 0.198], ["H", 0.745, 0.916, 0.9284], ["H", 0.0432, 0.0296, 0.9178], ["H", 0.7576, 0.5273, 0.9013], ["H", 0.5307, 0.2406, 0.924]]}, "structure_after_r2scan": {"lattice_angstrom": [[10.97, 0.0, 0.0], [-5.485, 9.5, 0.0], [0.0, 0.0, 27.134]], "sites_fractional": [["W", 0.2163, 0.6933, 0.0524], ["S", 0.8803, 0.3584, 0.9959], ["S", 0.8853, 0.3609, 0.1124], ["W", 0.3838, 0.0255, 0.0544], ["S", 0.0477, 0.6917, 0.9952], ["S", 0.0507, 0.6919, 0.1113], ["W", 0.2157, 0.1928, 0.0537], ["S", 0.882, 0.8574, 0.9964], ["S", 0.8821, 0.8592, 0.1111], ["W", 0.3818, 0.5253, 0.0537], ["S", 0.0495, 0.1923, 0.995], ["S", 0.0497, 0.194, 0.1115], ["W", 0.5497, 0.8591, 0.0543], ["S", 0.2161, 0.5255, 0.9944], ["S", 0.2125, 0.525, 0.1093], ["W", 0.5502, 0.3596, 0.0553], ["S", 0.2178, 0.0258, 0.9962], ["S", 0.2168, 0.0269, 0.1115], ["W", 0.7149, 0.6906, 0.0544], ["S", 0.3851, 0.3595, 0.9965], ["S", 0.3809, 0.3594, 0.1124], ["W", 0.8837, 0.0267, 0.0538], ["S", 0.5487, 0.6917, 0.9964], ["S", 0.548, 0.6913, 0.1121], ["W", 0.7172, 0.1931, 0.0555], ["S", 0.3851, 0.8611, 0.9955], ["S", 0.3817, 0.8571, 0.1119], ["W", 0.8822, 0.5259, 0.0543], ["S", 0.5521, 0.1935, 0.9982], ["S", 0.5493, 0.1919, 0.1134], ["W", 0.0498, 0.8588, 0.0536], ["S", 0.7147, 0.5245, 0.9967], ["S", 0.7176, 0.5267, 0.1133], ["W", 0.0485, 0.3585, 0.0526], ["S", 0.7163, 0.0281, 0.9969], ["S", 0.7173, 0.0248, 0.1125], ["Hf", 0.3466, 0.6889, 0.6941], ["Sr", 0.5183, 0.6673, 0.264], ["O", 0.0165, 0.328, 0.4199], ["Sr", 0.8387, 0.9899, 0.7123], ["O", 0.7807, 0.118, 0.5517], ["O", 0.3062, 0.5663, 0.2125], ["O", 0.3366, 0.7066, 0.3121], ["O", 0.7083, 0.8538, 0.7947], ["O", 0.9687, 0.185, 0.7645], ["O", 0.6426, 0.8933, 0.3193], ["O", 0.279, 0.1805, 0.8107], ["Sr", 0.8499, 0.7806, 0.8472], ["O", 0.997, 0.5551, 0.3323], ["Sr", 0.2506, 0.9733, 0.8644], ["Sr", 0.601, 0.939, 0.6182], ["O", 0.4716, 0.5766, 0.356], ["O", 0.7307, 0.2186, 0.3543], ["O", 0.9817, 0.0111, 0.466], ["O", 0.6928, 0.1203, 0.6924], ["Sr", 0.5239, 0.1668, 0.4062], ["Sr", 0.5499, 0.3228, 0.8191], ["Sr", 0.8463, 0.6705, 0.3033], ["O", 0.5585, 0.7572, 0.6838], ["O", 0.065, 0.0743, 0.2372], ["O", 0.6967, 0.184, 0.8169], ["O", 0.426, 0.9194, 0.3843], ["Sr", 0.0425, 0.8648, 0.2059], ["O", 0.3419, 0.9389, 0.7881], ["O", 0.1011, 0.7934, 0.5697], ["Sr", 0.781, 0.3553, 0.2832], ["Sr", 0.4623, 0.7149, 0.8604], ["Sr", 0.3265, 0.9924, 0.6032], ["Sr", 0.5754, 0.2883, 0.6681], ["O", 0.6829, 0.4769, 0.3535], ["Sr", 0.4711, 0.9958, 0.2926], ["Sr", 0.4284, 0.8577, 0.4737], ["O", 0.048, 0.7902, 0.7995], ["Sr", 0.2325, 0.2657, 0.6454], ["Sr", 0.7973, 0.0802, 0.3969], ["O", 0.7833, 0.5336, 0.8715], ["O", 0.6325, 0.8044, 0.4258], ["Sr", 0.1928, 0.0114, 0.7463], ["Sr", 0.1234, 0.5098, 0.4796], ["O", 0.4371, 0.4976, 0.8361], ["Sr", 0.166, 0.7628, 0.3737], ["Sr", 0.8464, 0.4325, 0.4043], ["O", 0.4199, 0.0659, 0.5049], ["Sr", 0.2623, 0.2844, 0.8846], ["O", 0.3522, 0.7857, 0.6308], ["O", 0.0429, 0.0028, 0.8883], ["Sr", 0.9911, 0.9183, 0.6097], ["Sr", 0.8431, 0.3083, 0.7525], ["Sr", 0.1413, 0.637, 0.2523], ["Sr", 0.5673, 0.6244, 0.759], ["O", 0.5771, 0.1602, 0.593], ["Hf", 0.4855, 0.7707, 0.3677], ["O", 0.6556, 0.46, 0.7415], ["Sr", 0.8636, 0.1031, 0.8461], ["O", 0.3187, 0.1211, 0.6735], ["Sr", 0.3478, 0.563, 0.5794], ["O", 0.422, 0.3245, 0.4182], ["O", 0.0674, 0.448, 0.5673], ["Sr", 0.0408, 0.2077, 0.5391], ["O", 0.4334, 0.2001, 0.9015], ["O", 0.0403, 0.5156, 0.7887], ["Hf", 0.6407, 0.1694, 0.5215], ["O", 0.7949, 0.7469, 0.559], ["Sr", 0.6822, 0.6273, 0.6355], ["Sr", 0.1845, 0.3874, 0.7862], ["O", 0.2221, 0.8862, 0.2602], ["Sr", 0.7381, 0.9, 0.5094], ["O", 0.009, 0.3364, 0.2597], ["Sr", 0.4686, 0.5522, 0.4476], ["O", 0.9172, 0.6152, 0.2277], ["O", 0.253, 0.4938, 0.6754], ["Sr", 0.4215, 0.2957, 0.5302], ["O", 0.652, 0.0689, 0.462], ["O", 0.2326, 0.7177, 0.864], ["Sr", 0.5651, 0.9787, 0.7666], ["Sr", 0.1675, 0.464, 0.3486], ["O", 0.2721, 0.3996, 0.5021], ["Sr", 0.1853, 0.0518, 0.3089], ["O", 0.0065, 0.6788, 0.4547], ["Sr", 0.8759, 0.5871, 0.5373], ["O", 0.4662, 0.4269, 0.6067], ["O", 0.7072, 0.3606, 0.4961], ["O", 0.3088, 0.6433, 0.4205], ["O", 0.7052, 0.862, 0.8973], ["Hf", 0.4677, 0.3837, 0.3392], ["Sr", 0.1472, 0.9355, 0.4994], ["Sr", 0.8625, 0.7865, 0.4216], ["O", 0.2349, 0.2886, 0.3334], ["O", 0.9728, 0.124, 0.6326], ["Sr", 0.0897, 0.625, 0.6258], ["O", 0.6752, 0.1249, 0.2323], ["O", 0.834, 0.4915, 0.6425], ["O", 0.8918, 0.8104, 0.6868], ["Sr", 0.1699, 0.226, 0.4239], ["O", 0.7713, 0.7911, 0.2334], ["Sr", 0.001, 0.4979, 0.8754], ["O", 0.1983, 0.1159, 0.5633], ["Sr", 0.8363, 0.0385, 0.2581], ["Sr", 0.2353, 0.3199, 0.2406], ["Hf", 0.1957, 0.7259, 0.79], ["O", 0.48, 0.437, 0.2676], ["O", 0.01, 0.8639, 0.3562], ["O", 0.4363, 0.1847, 0.3256], ["Sr", 0.8627, 0.2717, 0.6231], ["O", 0.0716, 0.327, 0.8702], ["O", 0.1751, 0.717, 0.712], ["Sr", 0.9062, 0.6299, 0.7267], ["O", 0.3688, 0.6896, 0.7706], ["O", 0.5054, 0.7758, 0.5405], ["H", 0.7612, 0.7146, 0.2127], ["H", 0.9947, 0.3429, 0.2249], ["H", 0.3366, 0.5882, 0.1789], ["H", 0.6504, 0.1365, 0.1993], ["H", 0.7154, 0.8747, 0.9324], ["H", 0.9974, 0.9904, 0.9197], ["H", 0.7223, 0.5073, 0.8999], ["H", 0.5137, 0.2008, 0.9158]]}, "definitions": "The barrier for holes is the channel's valence edge less the insulator's, and that for electrons is the insulator's conduction edge less the channel's. By our own rule, the glass's valence edge passes over one filled level for every 20 anions, which in oxides usually puts it 0.2 to 0.7 eV under the highest, and with nitrogen can put it further. Its conduction edge passes over up to as many empty levels that are spread over fewer than ten atoms.", "notes_on_the_results": {"why_null": "Most of this design's stacks have no gap, so charge can cross their interfaces and pin the line-up. The mean barriers are left null, as are those of each stack with no gap."}, "run_times": ["r²SCAN and HSE06 on the channel in our DFT code, 2 runs (3 to 12 atoms): 22 to 28 s each on 16 vCPUs (AMD EPYC, Intel Xeon).", "melt, quench and vibrations of the glass with PET-MAD, 6 runs (101 atoms): 1,676 to 2,300 s each on 4 vCPUs (AMD EPYC).", "r²SCAN relaxation of the glass in our DFT code, 6 runs (101 atoms): 177 to 841 s each on 16 vCPUs (AMD EPYC, Intel Xeon).", "levels of the glass in our DFT code, once with HSE06 and twice with dielectric-dependent PBE0, 6 runs (101 atoms): 343 to 784 s each on 16 vCPUs (AMD EPYC).", "melt and quench of the film with PET-MAD, 16 runs (121 atoms): 1,746 to 2,391 s each on 4 vCPUs (AMD EPYC).", "relaxation of the sheet on the film with PET-MAD and D3, 16 runs (157 atoms): 181 to 822 s each on 4 vCPUs (AMD EPYC, Intel Xeon).", "r²SCAN+rVV10 relaxation of the stack in our DFT code, 16 runs (157 atoms): 100 to 412 s each on 16 vCPUs (AMD EPYC, Intel Xeon)."]}